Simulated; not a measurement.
{"formula": "WNi4", "space_group": "I4/m", "property": "shifts of the vibrations at Γ with pressure", "method": {"name": "harmonic modes at Γ, from force constants by perturbation theory in r²SCAN, in cells with 2% less and more volume, with the shape and atoms relaxed", "program": "The DFT code, with our own scripts for the modes and their slopes", "known_error": "In our only test on a metal, Sb, the slope was nearly twice the measured one, while in 14 insulators without moments, half of 62 measured slopes, all under 10 cm⁻¹ per GPa, were met within 0.4."}, "notes": ["A Grüneisen parameter is −d ln ν/d ln V, and a slope is that times the frequency over the bulk modulus, both at zero pressure and 0 K.", "In our tests, two codes' Grüneisen parameters differed by up to 0.15 for lines above 170 cm⁻¹, and mostly by up to 0.4 for those from 90 to 150, and none under 90 was compared.", "The k-points can move a metal's low modes far: in our tests a denser mesh raised one by half in one metal, and made a large imaginary one real in another.", "The values leave out spin–orbit coupling."], "caution": "Some of these results are doubtful; see the notes after them.", "values": {"highest_mode_slope_cm-1_per_GPa": 2.1, "highest_mode_gruneisen_parameter": 2.05, "least_gruneisen_parameter_of_modes_from_50_cm-1": 1.63, "modes": [{"frequency_cm-1": 180, "symmetry": "Au", "allowed_in": "infrared", "gruneisen_parameter": 2.07, "slope_cm-1_per_GPa": 1.4, "kinetic_energy_and_motion": "W 56%, Ni 44%"}, {"frequency_cm-1": 181, "symmetry": "Eu", "allowed_in": "infrared", "gruneisen_parameter": 1.68, "slope_cm-1_per_GPa": 1.2, "kinetic_energy_and_motion": "Ni 50%, W 50%"}, {"frequency_cm-1": 219, "symmetry": "Bg", "allowed_in": "Raman", "gruneisen_parameter": 2.1, "slope_cm-1_per_GPa": 1.8, "kinetic_energy_and_motion": "Ni 100%"}, {"frequency_cm-1": 221, "symmetry": "Ag", "allowed_in": "Raman", "gruneisen_parameter": 1.63, "slope_cm-1_per_GPa": 1.4, "kinetic_energy_and_motion": "Ni 100%"}, {"frequency_cm-1": 222, "symmetry": "Bu", "allowed_in": "neither Raman nor infrared", "gruneisen_parameter": 2.65, "slope_cm-1_per_GPa": 2.2, "kinetic_energy_and_motion": "Ni 100%"}, {"frequency_cm-1": 245, "symmetry": "Eu", "allowed_in": "infrared", "gruneisen_parameter": 2.25, "slope_cm-1_per_GPa": 2.1, "kinetic_energy_and_motion": "Ni 94%"}, {"frequency_cm-1": 246, "symmetry": "Eg", "allowed_in": "Raman", "gruneisen_parameter": 1.92, "slope_cm-1_per_GPa": 1.8, "kinetic_energy_and_motion": "Ni 100%"}, {"frequency_cm-1": 266, "symmetry": "Ag", "allowed_in": "Raman", "gruneisen_parameter": 2.41, "slope_cm-1_per_GPa": 2.5, "kinetic_energy_and_motion": "Ni 100%"}, {"frequency_cm-1": 270, "symmetry": "Bg", "allowed_in": "Raman", "gruneisen_parameter": 2.05, "slope_cm-1_per_GPa": 2.1, "kinetic_energy_and_motion": "Ni 100%"}], "bulk_modulus_GPa": 262, "percent_change_of_axes_for_1_percent_of_volume": {"a": 0.35, "c": 0.31}}, "structure": {"cell": {"a": 5.685, "c": 3.514}, "sites": [["W", "2a", 0, 0, 0], ["Ni", "8h", 0.1989, 0.4006, 0]], "relaxed_in": "r²SCAN", "starting_structure": "a measured one from the Crystallography Open Database"}, "ground_state": {"method": "r²SCAN", "program": "dft", "energy_above_hull_meV_per_atom": 0, "magnetic_order": "none"}, "notes_on_the_results": {"notes": ["If it's really a metal, free electrons largely hide the infrared lines.", "A separate calculation of its harmonic spectrum, by frozen waves, found no imaginary mode at its own wavevectors."]}, "run_times": {"this_property": ["r²SCAN relaxation in a fixed cell, 5 runs (5 atoms, 1,440 k-points): from 8 s (2 steps) to 28 s (3 steps) on 16 vCPUs (AMD EPYC), summing to 72 s.", "r²SCAN DFPT Γ-point phonons with their ground state, 3 runs (5 atoms, 1,440 k-points): 3.2 to 8.2 min each on 16 vCPUs (AMD EPYC), summing to 19 min.", "Together these used 5.4 vCPU-hours."]}}